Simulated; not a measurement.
{"formula": "Nd4Ni3O8", "space_group": "I4/mmm", "property": "lattice thermal conductivity", "of": {"temperature_K": 300}, "method": {"name": "harmonic phonons by finite displacements in r²SCAN+U", "program": "Our DFT code for the forces and phonopy 4.13 for the interpolation, with our own scripts for the force constants and sums", "known_error": "In our tests of r²SCAN, 11 of 136 crystals with a measured structure had an imaginary mode, and in 7 crystals whose lowest mode was at 20i to 73i cm⁻¹, VASP's lay within 9 cm⁻¹ of it."}, "notes": ["Its magnetic state has less symmetry than its space group, as has any distortion that comes with it, which can split modes, and where it makes two kinds of one named point, the softer is listed.", "Wavevectors q are in the reciprocal axes of the conventional cell.", "Our tests of these vibrations against measurement had no crystal with a partly filled 4f shell in the core.", "The remaining notes are on the crystal's structure and ground state.", "Nd is calculated as trivalent, with its 4f electrons held in the core, so their moment and levels are left out. Its PAW file is pslibrary's, regenerated with an added f projector that was set by agreement with VASP.", "In our tests on oxides, the gap in r²SCAN with a U missed measured ones by 0.5 eV on average, and was about as often too wide as too narrow.", "r²SCAN+U can choose the wrong magnetic order, or give one to a crystal that really has none."], "caution": "The crystal's structure or ground state is in some doubt; see the notes after the results.", "values": {"conductivity_W_per_m_K": null}, "structure": {"cell": {"a": 3.981, "c": 25.025}, "sites": [["Nd", "4e", 0, 0, 0.2987], ["Nd", "4e", 0, 0, 0.4337], ["Ni", "2a", 0, 0, 0], ["Ni", "4e", 0, 0, 0.1192], ["O", "4c", 0, 0.5, 0], ["O", "4d", 0, 0.5, 0.25], ["O", "8g", 0, 0.5, 0.1255]], "relaxed_in": "r²SCAN+U (U = 2.4 eV on Ni)", "starting_structure": "a measured one from the Crystallography Open Database"}, "ground_state": {"method": "r²SCAN+U", "program": "our DFT code", "energy_above_hull_meV_per_atom": 134, "magnetic_order_without_4f_moments": "antiferromagnetic"}, "notes_on_the_results": {"notes": ["No conductivity was calculated, since the Boltzmann equation needs every phonon to be real.", "There are imaginary modes at 2 of the 5 wavevectors that were calculated. The lowest calculated mode is 81i cm⁻¹ at q = (1/2, 1/2, 0). It has 100% of its kinetic energy on O, and moves the atoms mostly perpendicular to c. O moves furthest. So the crystal would distort at 0 K, unless zero-point motion prevents it. Heat can make such a structure stable, which harmonic phonons can't show.", "The remaining notes are on the crystal's structure and ground state.", "The lowest calculated mixture of competing phases rests on the fitted energy of Ni, with which that metal's compounds are usually off by 0.1 eV for each of its atoms, and seldom by over 0.3. Alloys and other metal-rich compounds of Ni are left out in r²SCAN+U, and one of them might lower the mixture."]}, "run_times": {"this_property": ["Our DFT code, r²SCAN+U single point, 68 runs (spin-polarised): from 59 s (30 atoms, 160 k-points) to 11 min (60 atoms, 80 k-points) on 16 vCPUs (AMD EPYC), summing to 6.4 h.", "Our DFT code, PBEsol+U single point, 4 runs (30 atoms, 32 k-points, spin-polarised): 49 s to 3.0 min each on 4 vCPUs (AMD EPYC), summing to 7.8 min.", "Our DFT code, PBEsol+U single point, 2 runs (30 atoms, spin-polarised): 25 s (100 k-points) and 56 s (160 k-points) on 16 vCPUs (AMD EPYC).", "Our DFT code, PBEsol+U search for the lowest filling of the orbitals (30 atoms, 9 k-points, spin-polarised, light settings): 2.8 min on 4 vCPUs (AMD EPYC).", "Our DFT code, PBEsol+U relaxation (30 atoms, 48 k-points, spin-polarised, 7 steps): 1.8 min on 16 vCPUs (AMD EPYC).", "Our DFT code, PBEsol+U single point with band energies, 3 runs (30 atoms, 100 k-points, spin-polarised): from 21 s (bands at 10 k-points) to 37 s (bands at 78 k-points) on 16 vCPUs (AMD EPYC), summing to 87 s.", "Our DFT code, PBEsol+U DFPT permittivity and Born charges with their ground state (30 atoms, 64 k-points, 256-point k-mesh for the field's response in a reduced basis, spin-polarised): 11 min on 32 vCPUs (AMD EPYC).", "phonopy, phonon spectrum and thermal properties from given force constants (15 atoms): 9 s on 4 vCPUs (Intel Xeon).", "phonopy, phonon density of states from given force constants (15 atoms): 4 s on 4 vCPUs (Intel Xeon).", "Together these used 110 vCPU-hours."]}}